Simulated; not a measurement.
{"formula": "BaIn4Ga", "space_group": "Cmcm", "property": "plasma frequency and Fermi velocity", "method": {"name": "r²SCAN", "program": "The DFT code and BoltzTraP2 26.3.1", "known_error": "In our tests on 28 metals, its plasma frequencies missed the measured ones by 13% in the median and were mostly too high, most of all in the magnets Fe and FeSn, at 1.7 and 2.6 times the measured."}, "notes": ["BoltzTraP2 interpolated the bands from 5404 irreducible k-points. The sums over the Fermi surface are at 300 K, without spin–orbit coupling. The plasma frequency is Drude's, unscreened. All electrons are taken to have one mean free path λ, which isn't calculated. Correlations that make electrons heavier are left out."], "values": {"plasma_frequency_eV": 4.58, "rms_fermi_velocity_1e5_m_per_s": 7.07, "resistivity_times_mean_free_path_1e-16_ohm_m2": 18.1, "lowest_plasma_frequency_eV": 4.14, "highest_plasma_frequency_eV": 4.88, "resistivity_times_mean_free_path_along_best_axis_1e-16_ohm_m2": 16.9, "resistivity_times_mean_free_path_along_worst_axis_1e-16_ohm_m2": 20.9}, "structure": {"cell": {"a": 4.96, "b": 18.065, "c": 7.484}, "sites": [["Ba", "4c", 0, 0.3773, 0.25], ["In", "4a", 0, 0, 0], ["In", "4c", 0, 0.566, 0.25], ["In", "8f", 0, 0.1787, 0.0514], ["Ga", "4c", 0, 0.7211, 0.25]], "relaxed_in": "r²SCAN", "starting_structure": "a calculated one from the Alexandria database"}, "ground_state": {"method": "r²SCAN", "program": "dft", "energy_above_hull_meV_per_atom": 101, "magnetic_order": "none"}, "notes_on_the_results": {"notes": ["The plasma frequency is 4.88 eV along a, 4.68 along c and 4.14 along b, with a root mean square of 4.58. On their own k-mesh, these sums have 0.45 states per eV and atom at the Fermi level.", "The resistivity times λ is 16.9 × 10⁻¹⁶ Ω m² along c, 17.0 along a and 20.9 along b, with a harmonic mean of 18.1."]}, "run_times": {"this_property": ["r²SCAN single point with band energies, 13 runs (12 atoms, 160 k-points): from 13 s (bands at 51 k-points) to 82 s (bands at 1,801 k-points) on 16 vCPUs (AMD EPYC), summing to 8.6 min.", "BoltzTraP2, band interpolation and Boltzmann transport, 5 runs (12 atoms, 6 bands): from 5 s (51 irreducible k-points) to 32 s (1,960 irreducible k-points) on 4 vCPUs (AMD EPYC), summing to 60 s.", "BoltzTraP2, band interpolation and Boltzmann transport (12 atoms, 6 bands, 5,404 irreducible k-points): 1.8 min on 32 vCPUs (AMD EPYC).", "Together these used 3.3 vCPU-hours."]}}